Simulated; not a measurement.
{"material": "amorphous Si₈₁Al₁₉ oxynitride with 50% N", "family": "silicate glasses and oxynitrides", "design": {"base": "Si", "second": "Al", "second_percent": 19, "third": null, "third_percent": 0, "fourth": null, "fourth_percent": 0, "nitrogen": 50}, "nominal_atomic_percent": {"Al": 7.53, "N": 30.19, "O": 30.19, "Si": 32.09}, "method": "The learned potential PET-MAD-S 1.6 cooled 6 melts of about 99 atoms (starting temperature 4000 to 4400 K) at 87 to 96 K/ps, with its pressure corrected to DFT's, to 45% of their starting temperature, and then to 300 K in a few ps. r²SCAN+rVV10 then relaxed each glass's atoms and volume at 0 K. Springs kept the hot anions from pairing. So fast a quench leaves more disorder than a real glass has, and the composition may really crystallise or unmix. VASP then calculated the cells in r²SCAN+rVV10 at one k-point, without spin. A cell counts as relaxed if no force is over 0.15 eV/Å. A learned potential proposes how the ions follow a strain or a field, and directions in which it slides are pinned. That can leave one cell's modulus a fifth too high. The moduli are Voigt's averages, an upper bound. Neighbours are counted within 1.32 times the cation's usual distance to its three nearest anions, and their means are over the cations. The mean bond length averages each kind of bond's median. The formation energy is from the elements' crystals and molecules, whose runs had their own cutoff and k-meshes, with no correction. The electrons' responses are plain r²SCAN's. The spectrum is of independent electrons on a finer mesh, with the empty bands raised by HSE06's shift. Tauc's line is fitted where α is 30,000 to 200,000 per cm, and no gap is given where it ends well below the cells' lowest transitions. The index is at 633 nm, from ε∞ in a finite field, with that spectrum's dispersion.", "check_against_measurements": {"summary": "Against measurements on dense films and bulk glasses of oxides and oxynitrides, this method's mean error, and its root-mean-square error in a change, were: density 1% low and 5% (45 cases); Young's modulus 18% low and 21% (29 cases); index 1% high and 3% (34 cases); dielectric constant κ 3% low and 37% (76 cases); Tauc gap 13% low and 23% (31 cases, and 1 with no value). Over amorphous materials of all sorts, they were 1% high and 2% for 50 bond lengths, and 1% high and 13% for 53 coordination numbers. No formation energy or thermal conductivity was compared.", "properties": {"density": {"bar": "met", "least_change_taken_as_resolved": "12%"}, "Young's modulus": {"bar": "missed, with an error in a change of 21% (23% among films), against a bar of 11% and 64% for predicting no change", "least_change_taken_as_resolved": "26%"}, "refractive index": {"bar": "missed, with an error in a change of 4.1% among films, against a bar of 3.5% and 19% for predicting no change", "least_change_taken_as_resolved": "7%"}, "dielectric constant κ": {"bar": "missed, with an error in a change of 37% (45% among films), against a bar of 15% and 90% for predicting no change", "least_change_taken_as_resolved": "45%"}, "Tauc gap": {"bar": "missed, with an error in a change of 23%, against a bar of 9% and 39% for predicting no change", "least_change_taken_as_resolved": "26%"}, "mean bond length": {"bar": "missed, with an error in a change of 2.7% among films, against a bar of 2% and 22% for predicting no change", "least_change_taken_as_resolved": "4%"}, "mean coordination number": {"bar": "missed, with an error in a change of 13% (15% among films), against a bar of 10% and 69% for predicting no change", "least_change_taken_as_resolved": "17%"}}}, "density_g_per_cm3": {"mean": 2.802, "standard_error": 0.025, "cells": 6}, "youngs_modulus_gpa": {"mean": 166.067, "standard_error": 5.589, "cells": 6}, "refractive_index": {"mean": 1.775, "standard_error": 0.001, "cells": 4}, "static_dielectric_constant": {"mean": 6.807, "standard_error": 0.133, "cells": 4}, "tauc_gap_ev": {"mean": 5.27, "standard_error": 0.127, "cells": 4}, "mean_coordination": {"mean": 4.038, "standard_error": 0.013, "cells": 6}, "mean_bond_length_angstrom": {"mean": 1.72, "standard_error": 0.003, "cells": 6}, "formation_energy_ev_per_atom": {"mean": -1.959, "standard_error": 0.009, "cells": 6}, "reuss_lower_bound_on_youngs_modulus_gpa": 158.521, "neighbours": {"Al": {"N": {"number": 2.333, "median_distance_angstrom": 1.882}, "O": {"number": 1.778, "median_distance_angstrom": 1.785}}, "N": {"Al": {"number": 0.587, "median_distance_angstrom": 1.882}, "Si": {"number": 2.52, "median_distance_angstrom": 1.731}}, "O": {"Al": {"number": 0.447, "median_distance_angstrom": 1.785}, "Si": {"number": 1.749, "median_distance_angstrom": 1.635}}, "Si": {"N": {"number": 2.374, "median_distance_angstrom": 1.731}, "O": {"number": 1.647, "median_distance_angstrom": 1.635}}}, "spectrum": {"note": "Near and below the gap it includes the defect states that so fast a quench leaves.", "photon_energy_ev": [4.3, 4.8, 5.3, 5.8, 6.3, 6.8, 7.3, 7.8, 8.3], "epsilon_2": [0.0, 0.004, 0.031, 0.121, 0.321, 0.591, 0.993, 1.439, 1.908]}, "notes_on_the_results": {"remarks": ["HSE06's highest filled and lowest empty levels at Γ, which may be a defect's, lie 4.57, 4.73, 4.85, 4.76 eV apart in the cells. It puts the six levels on each side of the gap 0.96 eV further apart, on average, than r²SCAN does.", "Tauc's line is fitted to the cells' mean r²SCAN spectrum of independent electrons, raised by that much, where α is 30,000 to 200,000 cm⁻¹. α first reaches 10,000 cm⁻¹ at 5.60 eV and 100,000 cm⁻¹ at 6.85 eV.", "The cells' own indices are 1.773, 1.778, 1.776, 1.775, and those cells' mean density is 2.764 g/cm³."]}, "run_times": ["melt and quench on the learned potential PET-MAD-S 1.6 (with VASP's single points, to correct its pressure), 6 runs (96 to 101 atoms): 2,776 to 7,513 s each on 4 vCPUs (AMD EPYC, Intel Xeon).", "r²SCAN+rVV10 relaxation in VASP, 6 runs (96 to 101 atoms): 193 to 809 s each on 16 vCPUs (AMD EPYC, Intel Xeon).", "r²SCAN response to a field in VASP, 4 runs (96 to 101 atoms): 848 to 1,297 s each on 16 vCPUs (AMD EPYC, Intel Xeon).", "r²SCAN+rVV10 force constants in VASP, 4 runs (96 to 101 atoms): 425 to 759 s each on 16 vCPUs (AMD EPYC, Intel Xeon).", "r²SCAN+rVV10 elastic constants in VASP, 6 runs (96 to 101 atoms): 558 to 808 s each on 16 vCPUs (AMD EPYC, Intel Xeon).", "HSE06 levels in VASP, 4 runs (96 to 101 atoms): 88 to 114 s each on 16 vCPUs (AMD EPYC, Intel Xeon).", "r²SCAN optical spectrum in VASP, 4 runs (96 to 101 atoms): 399 to 580 s each on 16 vCPUs (AMD EPYC)."]}